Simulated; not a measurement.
{"fragment": "IrO3", "formula": "IrO3", "face": "Ir(111)", "about": "Part of a network of reactions for the thermal atomic layer deposition of Ir on itself. The slab was cut from the crystal at rev-vdW-DF2's lattice (a = 3.859 Å), and is 11.1 Å thick, with its lowest 67% of atoms held. In rev-vdW-DF2's tests of this slab with Cl, CO and an adatom, a finer k-mesh than the energies' moved an energy of adsorption by up to 0.02 eV (1.0%), a wider cell (where the site was the same) by 0.05 eV (2.3%), and more held layers by 0.06 eV (2.9%), where the percentages are of those energies' mean size.", "method": "Plane-wave PAW DFT. rev-vdW-DF2 made the structures and vibrations, from starts that learned potentials proposed, and r²SCAN+rVV10, optB88-vdW and RPBE are single points on those structures. optB88-vdW is close kin to rev-vdW-DF2, so their agreement shows little, and RPBE has no dispersion, so it binds large fragments too weakly. A star marks what is adsorbed. Each fragment is alone in its cell on a clean face, where a film that grows is crowded and rough. Energies are electronic, with no zero-point energy unless they say so. The slab is Ir96, with its lowest 64 atoms held, in a cell of 1.03 nm² by 27.5 Å, with a dipole correction. Its k-mesh is 2×2 shifted for structures and 3×3 shifted for energies, which are extrapolated from a Gaussian smearing of 0.2 eV. Each energy had a search for lower electronic states. rev-vdW-DF2's also tested for a magnet, and the other methods have spin only where it found one. Free molecules and solids were relaxed in rev-vdW-DF2 too, in cells and meshes of their own, and each method has one cutoff for them and the slab. Atoms count as bonded within 1.22 times the sum of their covalent radii plus 0.1 Å, and hollows of different stacking aren't told apart. Wavenumbers are with the slab held still, so by the reduced mass the stretch of a bond to one of its atoms is too low, by up to about half where that atom is much the lighter.", "search": "The learned potential PET-MAD relaxed 56 starts, which were made by docking it at random sites. It then tried 32 changes to the lowest. Another learned potential relaxed 96 more starts. DFT relaxed 5 of the proposed structures.", "known_errors": ["Against 9 binding energies of H, O and small molecules on Ru, Rh and Ir, derived from measurements, the mean absolute error was 0.33 eV (29% of the mean size) in rev-vdW-DF2, 0.49 (43%) in r²SCAN+rVV10, 0.33 (29%) in optB88-vdW and 0.29 (25%) in RPBE. In rev-vdW-DF2, all of them were too strong. RPBE's error is mostly that of NH₃ and two alkanes, which it binds too weakly or not at all. In rev-vdW-DF2, 7 differences between them of over 0.2 eV (0.61 on average) were 25% off, and 100% had the right sign. So rev-vdW-DF2 missed our pass mark (0.2 eV and 25%, with differences under 50% off and 85% right in sign). Trends between faces are barely tested. No measured case had a halogen, a precursor or a large ligand, or was on Mo or a compound.", "In all 26 whole reactions that were checked against tabulated enthalpies (of metal halides, carbonyls and RuO₄), all four methods put the way from the gaseous precursor to the film too far uphill, by a mean 1.6 to 1.9 eV a molecule (47% to 57% of the mean size). Their spread doesn't show this error, and how it's shared among the steps is unknown.", "A random 75 early fragments were searched again, about three times as hard and from another seed. In rev-vdW-DF2 that found a state over 0.1 eV lower (3% of a mean formation energy) in 6 of them, by at most 0.8 eV. The larger ones among them had had about 50 to 65 starts on PET-MAD, where later ones have 112."], "first_starts_that_became_something_else_on_PET-MAD": {"IrO2* + O*": 7}, "adsorption_energy_eV": {"reaction": "IrO3(g) → IrO3*", "unpaired_electrons_in_the_gas": 1, "rev-vdW-DF2": -3.17, "r²SCAN+rVV10": -3.6, "optB88-vdW": -3.13, "RPBE": -1.93, "range": "1.67 eV, 56% of their mean size (0.47 eV without RPBE)", "signs": "agree"}, "formation_energy_eV": {"reaction": "Ir(solid) + 3 H2O(g) → IrO3* + 3 H2(g)", "rev-vdW-DF2": 3.44, "r²SCAN+rVV10": 3.62, "optB88-vdW": 3.17, "RPBE": 4.04, "range": "0.87 eV, 24% of their mean size (0.45 eV without RPBE)", "signs": "agree"}, "desorption": {"about": "Whole, by detailed balance with an ideal gas, assuming that every collision sticks with no barrier, on 15 sites a nm². It may react sooner. The adsorbate's atoms vibrate harmonically on a rigid slab, with imaginary modes and those under 50 cm⁻¹ raised to that, which understates the entropy of what is loosely bound.", "°C": [200, 300, 400], "rev-vdW-DF2_zero_point_change_on_adsorbing_eV": 0.04, "free_energy_of_adsorption_at_10_Pa_eV": {"rev-vdW-DF2": [-1.75, -1.47, -1.19], "r²SCAN+rVV10": [-2.19, -1.91, -1.63], "optB88-vdW": [-1.72, -1.44, -1.16], "RPBE": [-0.52, -0.24, 0.04]}, "log10_rate_constant_per_s": {"rev-vdW-DF2": [-15.0, -9.3, -5.3], "r²SCAN+rVV10": [-19.6, -13.1, -8.6], "optB88-vdW": [-14.6, -9.0, -5.0], "RPBE": [-1.8, 1.6, 3.9], "range": [17.8, 14.7, 12.5], "range_without_RPBE": [5.0, 4.1, 3.6]}}, "in_rev-vdW-DF2": {"bonded": "Ir to 3 Ir; O to 1 Ir (×2)", "bonds_to_the_slab_Å": {"Ir1–Ir(s)": [2.57, 3.02, 3.04], "O3–Ir(s)": [1.99], "O4–Ir(s)": [1.99]}, "own_bonds_Å": {"Ir1–O2": 1.72, "Ir1–O3": 1.86, "Ir1–O4": 1.86}, "bader_charge_e": -0.67, "bader_charges_e": {"Ir1": 1.42, "O2": -0.63, "O3": -0.73, "O4": -0.73}, "work_function_eV": {"clean": 5.75, "with_it": 5.95}, "d_band_centre_of_the_bonded_atoms_when_clean_eV": -2.13, "largest_move_of_a_slab_atom_Å": 0.11, "wavenumbers_cm-1": "45 60 104 118 183 187 204 443 464 629 630 911", "poses_and_their_eV_above_it_on_the_structures_mesh": [["Ir to 3 Ir; O to 1 Ir (×2)", 0.0], ["Ir to 2 Ir; O to 1 Ir; O to 2 Ir", 0.17], ["Ir to 3 Ir; O to 1 Ir (×3)", 0.3], ["Ir to 3 Ir; O to 1 Ir (×3)", 0.38]], "structure_Å": "Ir1 0.00 0.00 2.38; O2 1.07 0.60 3.58; O3 -1.69 0.69 2.06; O4 -0.24 -1.81 2.05; Ir(s) 0.95 0.53 0.05; Ir(s) -0.47 -1.92 0.08; Ir(s) -1.89 0.53 0.08"}, "run_times": ["a search for a fragment's poses with the learned potential PET-MAD (100 atoms): 243 s on 16 vCPUs (AMD EPYC).", "relaxations with a learned potential, and not DFT (100 atoms): 15 s on one shared H100.", "rev-vdW-DF2 relaxation of a slab, 6 runs (96 to 100 atoms): 58 to 447 s each on 16 vCPUs (AMD EPYC, Intel Xeon).", "rev-vdW-DF2 single point on a slab, with a search for lower electronic states, 3 runs (96 to 100 atoms): 30 to 517 s each on 16 vCPUs (AMD EPYC).", "r²SCAN+rVV10 single point on a slab, with a search for lower electronic states, 2 runs (96 to 100 atoms): 206 to 350 s each on 16 vCPUs (AMD EPYC).", "optB88-vdW single point on a slab, with a search for lower electronic states, 2 runs (96 to 100 atoms): 52 to 70 s each on 16 vCPUs (AMD EPYC).", "RPBE single point on a slab, with a search for lower electronic states, 2 runs (96 to 100 atoms): 39 to 62 s each on 16 vCPUs (AMD EPYC).", "rev-vdW-DF2 force constants of an adsorbate by finite differences in the DFT code (100 atoms): 502 s on 16 vCPUs (AMD EPYC)."]}